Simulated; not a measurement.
{"formula": "Sr2ZnMoO6", "space_group": "P2_1/c", "property": "electric field gradients and quadrupole couplings", "method": {"name": "r²SCAN", "program": "dft", "known_error": "In our tests on 74 crystals, 83 quadrupole couplings of various elements lay typically 10% from the measured ones, and within 25% four times in five, though small ones can be far off."}, "notes": ["The gradients are for atoms at rest. Vzz is the tensor's principal value of largest size. A coupling is the size of eQVzz/h, for the isotope's tabulated quadrupole moment Q (Stone, IAEA, INDC(NDS)-0833, 2021). A site's number counts its element's sites in the structure's order.", "The remaining notes are on the crystal's structure and ground state.", "The gap in r²SCAN is typically 20 to 30% too narrow, by our tests."], "structure": {"cell": {"a": 5.616, "b": 5.594, "c": 9.694, "beta": 125.34}, "sites": [["Sr", "4e", 0.2524, 0.0174, 0.7495], ["Zn", "2a", 0, 0, 0], ["Mo", "2d", 0.5, 0, 0.5], ["O", "4e", 0.2082, 0.0061, 0.2608], ["O", "4e", 0.2661, 0.7172, 0.027], ["O", "4e", 0.3119, 0.2371, 0.0274]], "relaxed_in": "r²SCAN", "starting_structure": "a calculated one from the Alexandria database"}, "values": {"sites": {"Sr": {"Vzz_1e21_V_per_m2": -3.22, "asymmetry": 0.58, "isotope": "87Sr", "quadrupole_coupling_size_MHz": 23.8, "highest_NQR_line_MHz": 3.85}, "Zn": {"Vzz_1e21_V_per_m2": 0.33, "asymmetry": 0.22, "Vzz_axis": "at 41° to its shortest bond (to O)", "isotope": "67Zn", "quadrupole_coupling_size_MHz": 0.969, "highest_NQR_line_MHz": 0.288}, "Mo": {"Vzz_1e21_V_per_m2": 0.57, "asymmetry": 0.69, "isotope": "95Mo", "quadrupole_coupling_size_MHz": 0.302, "highest_NQR_line_MHz": 0.084}, "O1": {"Vzz_1e21_V_per_m2": 2.49, "asymmetry": 0.32, "isotope": "17O", "quadrupole_coupling_size_MHz": 1.54, "highest_NQR_line_MHz": 0.452}, "O2": {"Vzz_1e21_V_per_m2": 2.42, "asymmetry": 0.28, "isotope": "17O", "quadrupole_coupling_size_MHz": 1.5, "highest_NQR_line_MHz": 0.443}, "O3": {"Vzz_1e21_V_per_m2": 2.48, "asymmetry": 0.29, "isotope": "17O", "quadrupole_coupling_size_MHz": 1.53, "highest_NQR_line_MHz": 0.453}}}, "ground_state": {"method": "r²SCAN", "program": "dft", "energy_above_hull_meV_per_atom": 2, "magnetic_order": "none"}, "run_times": {"this_property": ["r²SCAN single point with electric field gradients (20 atoms, 150 k-points): 9 s on 16 vCPUs (AMD EPYC)."]}}